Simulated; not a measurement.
{"formula": "Sc3S", "space_group": "Cmcm", "property": "magnetic moments under pressure", "method": {"name": "r²SCAN, from cells of slightly less and more volume with the shape and atoms relaxed, at 0 K", "program": "dft", "known_error": "In our tests of r²SCAN on three strongly magnetic metals, the net moment's fall with pressure was within 12% of the measured one in two of them, but three times too small in YFe₂, and in 29 crystals whose d ln m/d ln V was 1 or more, another meta-GGA found no magnetic order in half, and typically differed by a factor of two in the rest."}, "caution": "The crystal's structure or ground state is in some doubt; see the notes after the results.", "values": {"log_moment_slope_with_log_volume": 1.64, "hydrostatic_bulk_modulus_GPa": 73.4}, "structure": {"cell": {"a": 3.534, "b": 10.901, "c": 8.306}, "sites": [["Sc", "4c", 0, 0.072, 0.25], ["Sc", "8f", 0, 0.3593, 0.0495], ["S", "4c", 0, 0.7578, 0.25]], "relaxed_in": "r²SCAN", "starting_structure": "a calculated one from the Alexandria database"}, "ground_state": {"method": "r²SCAN", "program": "dft", "energy_above_hull_meV_per_atom": 71, "magnetic_order": "antiferromagnetic", "kind_of_order_is_decided_in_this_method": false}, "notes_on_the_results": {"notes": ["With 2% less and more volume (steps of 0.02 in ln V), and the shape and atoms relaxed, in the same magnetic order, the pressure changes by +1.53 and −1.41 GPa, which is a bulk modulus of 73.4 GPa. Each 1% of volume changes a by 0.23%, b by 0.43% and c by 0.35%.", "The integral of the spin density's size, which is 0.19 μB per atom, changes by −3.14% when squeezed and by +3.41% when stretched, so d ln m/d ln V is 1.64.", "The remaining notes are on the crystal's structure and ground state.", "The magnetic order is undecided, since the lowest states are too close to rank with confidence. DFT often gives a metal weak moments that the real one lacks, so this one's may not be real."]}, "run_times": {"this_property": ["r²SCAN relaxation in a fixed cell, 6 runs (8 atoms, 576 k-points, spin-polarised): from 32 s (1 step) to 79 s (5 steps) on 16 vCPUs (AMD EPYC), summing to 6.1 min."]}}